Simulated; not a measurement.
{"formula": "CuMg2WO6", "space_group": "P1", "property": "Bader charges", "method": {"name": "r²SCAN+U (U = 3 eV on Cu and 3 eV on W), with Bader's analysis of the density", "program": "our DFT code", "known_error": "In our tests on over 100 crystals, our DFT code's and VASP's mean charges of an element differed by 0.01 e in the median, and by about 0.3 e at most, in perchlorates, where our DFT code's match a calculation with all the electrons."}, "notes": ["Sites are numbered by element in the order of the structure's list, and are given only where an element's atoms differ by 0.05 e or more.", "A Bader charge is not an oxidation state: in a salt it's usually smaller, and in an alloy it also counts how the atoms share the space.", "Our own script averages the atoms' charges, and gives any maximum of the density on a bond between two like atoms of a non-metal or metalloid to those atoms.", "The values leave out spin–orbit coupling.", "The remaining notes are on the crystal's structure and ground state.", "In our tests on ten oxides and oxychlorides of divalent Cu, the gap in r²SCAN with a U missed measured ones by 0.4 eV on average, and was from 1.0 too narrow to 0.4 too wide.", "r²SCAN+U can choose the wrong magnetic order, or give one to a crystal that really has none."], "values": {"mean_charges_e": {"Cu": 1.2, "Mg": 1.77, "W": 3.16, "O": -1.32}, "charges_of_unlike_sites_e": {"O1": -1.28, "O2": -1.37, "O3": -1.28, "O4": -1.35, "O5": -1.24, "O6": -1.37}, "mean_basin_volumes_Å3": {"Cu": 10.9, "Mg": 4.7, "W": 8.7, "O": 13.4}}, "structure": {"cell": {"a": 5.061, "b": 5.191, "c": 5.613, "alpha": 62.35, "beta": 63.06, "gamma": 61.46}, "sites": [["Cu", "1a", 0, 0, 0], ["Mg", "1a", 0.238, 0.238, 0.2512], ["Mg", "1a", 0.7336, 0.7485, 0.7465], ["W", "1a", 0.5306, 0.5416, 0.3584], ["O", "1a", 0.161, 0.811, 0.5113], ["O", "1a", 0.3425, 0.6289, 0.0563], ["O", "1a", 0.4539, 0.1746, 0.5347], ["O", "1a", 0.6319, 0.935, 0.0615], ["O", "1a", 0.7983, 0.4771, 0.527], ["O", "1a", 0.9107, 0.3664, 0.0629]], "relaxed_in": "r²SCAN+U (U = 3 eV on Cu and 3 eV on W)", "starting_structure": "a calculated one from the Materials Project"}, "ground_state": {"method": "r²SCAN+U", "program": "our DFT code", "energy_above_hull_meV_per_atom": 87, "magnetic_order": "antiferromagnetic"}, "run_times": {"this_property": ["Our DFT code, r²SCAN+U single point with Bader charges (20 atoms, 192 k-points, spin-polarised): 61 s on 16 vCPUs (AMD EPYC)."]}}